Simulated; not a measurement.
{"material": "amorphous SiO₂/largely crystalline HfO₂ with an oxide layer of 50% Ca and 50% Mg, at 10.9×10¹⁴ cations/cm²", "family": "thinner and thicker dipole layers between amorphous silica and largely crystalline hafnia", "design": {"dopant": "Ca", "codopant": "Mg", "share": 50, "cations": 12}, "added_cations_1e14_per_cm2": {"Ca": 5.44, "Mg": 5.44}, "method": "Learned potentials made this structure. NEP89 quenched the two films, and PET-MAD relaxed them, and then, with every mass set to 25 u, melted the middle of the stack at 5000 K, held it at 3200 K for 4.5 ps, cooled it to 1400 K in 9 ps and then to 100 K, and relaxed it. r²SCAN at 500 eV (PAW, Γ point, dipole correction) then relaxed it for up to 12 steps, towards 0.12 eV/Å. Atoms tagged 0 stayed where the potentials put them, and those tagged 2 moved as one body. The undoped stacks' and crystalline oxides' values were calculated beforehand in the DFT code, with the same PAW files. A threshold shift is the vacuum step of a blank, which is the same stack with a layer of HfO₂, less this stack's. The blank's layer has as many cations as this one. What HSE06 adds to the blank is taken from a blank with eight. No cell was tested for whether bonds still join the silica to the hafnia.", "check_against_measurements": "At this dose the method failed its check. With La, Al and Y, mean shifts from the blank were 0.37 V off, where predicting no shift gives 0.29, though the three came out in the measured order. From the stack with no layer, which wasn't the check's zero, they were 0.20 V off. The measured values were interpolated or scaled from other doses, and the other elements and quantities are unchecked at this one. No measured shift was compared for Ca. Measured with Mg alone, in other stacks: −0.2 V (Ritzenthaler et al., ICICDT 2015) and −0.5 V (Sato et al., VLSI Symposium 2008), both at unknown doses.", "limits": "There is no silicon channel, gate metal or fixed charge, and the layer was put at the interface by hand. The potentials have no explicit long-range electrostatics. PET-MAD's energies favour large dipoles more than r²SCAN's do, so it probably exaggerates differences between layers. The slab's free faces can set its gap. The melt's height is fixed by an assumed volume for each oxide, which the added thickness mostly repeats.", "note": "This is one small glass. Its step scatters from glass to glass by 0.6 to 1.2 V, depending on the layer, so only the mean of many is a prediction. A state's shares are as the DFT code divides it among the atoms, and another division would give other shares.", "zero_of_the_shifts": "The blank only adds HfO₂ to HfO₂, which should shift nothing, yet its vacuum step lies 0.41 ± 0.05 V from that of the stack with no layer, for an unknown cause. So the zero of these shifts is unsure by about that much, and those from the blank were mostly more negative than the measured ones.", "threshold_shift_of_all_cells_V": {"mean": -1.0, "standard_error": 0.08, "cells": 127, "mean_from_the_stack_with_no_layer": -0.579}, "r2SCAN": {"vacuum_step_hafnia_less_silica_eV": -1.109, "slab_gap_eV": 3.914, "highest_filled_state_shares": {"Si": 0.03, "O": 0.94, "Hf": 0.0, "Mg": 0.01, "Ca": 0.02}, "lowest_empty_state_shares": {"Si": 0.0, "O": 0.39, "Hf": 0.6, "Mg": 0.0, "Ca": 0.0}, "threshold_shift_V": -0.885, "largest_force_left_eV_per_angstrom": 0.065, "dopants": {"Ca": {"effective_coordination_number": 5.09, "oxygen_bond_angstrom": 2.363, "share_of_its_oxygens_on_Si": 0.7, "share_of_its_oxygens_on_Hf": 0.37}, "Mg": {"effective_coordination_number": 3.88, "oxygen_bond_angstrom": 1.999, "share_of_its_oxygens_on_Si": 0.75, "share_of_its_oxygens_on_Hf": 0.2}}, "Si_O_Si_bridges": 36, "oxygens_on_one_Si": 24, "O_O_bonds": 0}, "structure_from_the_learned_potentials": {"cell_angstrom": [10.5, 10.5, 29.0], "elements": "Si Si Si O O Si O Si O O O O O Si O Si O Si O O O Si O O Si O O O O O Si Si Si O Si Si O Si O O O O Si O Si O O O O O Si Si O O O Si Si O O O Si O O Si O O O O O O O O O O Hf O Hf Hf Hf O O Hf O O O O O O Hf Hf O Hf Hf O O Hf Hf O O Hf Hf Hf O O O Hf O Hf O Hf Hf O O O O O Hf O O Hf O O O O O O O O O O Hf O O O O O Hf O O Hf O O O Hf O O O O Mg Mg Ca O Mg Mg O Mg Ca Ca O Mg O Ca Ca O O O Ca O", "tags": "011111111000010101011101111100100011001111100111110000000001000010010111211122221121122112212122121221212111221211121122111121211211222121222221111111111111111111111111", "positions_angstrom": [[6.223, 4.49, 6.428], [5.303, 4.603, 9.029], [3.109, 2.074, 16.583], [3.677, 6.106, 14.135], [10.427, 7.251, 10.334], [2.586, 5.432, 9.592], [1.21, 4.854, 9.044], [9.292, 7.341, 11.485], [3.105, 4.807, 11.053], [4.187, 0.811, 5.778], [7.568, 8.087, 5.879], [6.368, 3.982, 7.956], [7.666, 4.291, 5.68], [1.613, 9.202, 14.803], [9.73, 7.758, 7.36], [4.458, 3.964, 11.558], [4.166, 2.169, 7.972], [7.721, 1.065, 12.027], [9.373, 4.705, 7.615], [6.16, 7.086, 13.995], [3.982, 0.055, 12.604], [3.349, 1.174, 11.662], [4.89, 8.663, 6.233], [3.947, 9.694, 17.746], [5.177, 10.435, 17.013], [5.28, 3.504, 10.228], [7.842, 7.275, 10.703], [7.233, 0.14, 10.71], [3.679, 10.112, 8.071], [10.27, 10.38, 7.088], [7.586, 0.306, 9.089], [9.988, 9.17, 8.102], [6.169, 7.696, 6.688], [6.127, 0.39, 8.253], [6.395, 7.366, 9.881], [5.235, 5.757, 13.925], [9.416, 6.224, 5.331], [9.2, 7.764, 5.826], [9.737, 3.57, 10.06], [3.826, 5.066, 8.57], [4.547, 1.286, 16.242], [1.755, 1.304, 11.559], [1.28, 8.14, 10.044], [8.571, 9.499, 8.779], [10.389, 3.931, 8.627], [5.405, 8.088, 10.905], [8.289, 1.677, 8.798], [6.096, 5.782, 9.738], [2.479, 7.04, 9.793], [9.356, 0.962, 12.122], [9.216, 4.729, 5.984], [3.746, 9.859, 6.451], [6.428, 7.874, 8.312], [5.076, 3.48, 5.823], [2.205, 9.547, 5.911], [0.645, 10.102, 5.755], [0.906, 2.618, 6.085], [0.977, 9.071, 8.722], [0.717, 1.18, 5.283], [5.366, 4.916, 12.491], [3.995, 2.358, 6.352], [5.842, 6.102, 6.39], [2.51, 2.918, 5.96], [4.596, 0.791, 8.734], [4.163, 1.0, 10.252], [0.59, 2.769, 7.705], [10.373, 3.712, 5.409], [1.637, 8.999, 11.33], [10.183, 8.895, 5.06], [5.809, 9.525, 15.862], [9.241, 8.701, 12.318], [5.768, 4.659, 15.03], [9.735, 4.782, 22.118], [7.953, 5.79, 20.27], [6.173, 6.064, 19.282], [3.528, 3.632, 17.038], [0.986, 0.647, 22.411], [6.235, 8.555, 23.508], [2.731, 3.309, 23.51], [6.235, 10.029, 22.119], [9.155, 7.772, 15.757], [9.733, 6.233, 19.541], [6.235, 2.057, 21.925], [0.919, 0.734, 20.154], [5.886, 3.801, 19.051], [4.483, 2.012, 23.883], [0.985, 2.017, 23.883], [4.106, 8.72, 20.044], [8.784, 4.067, 16.846], [9.735, 3.311, 23.51], [2.736, 10.032, 22.125], [9.93, 9.746, 19.86], [6.232, 3.308, 23.51], [6.569, 8.003, 18.89], [0.985, 7.265, 23.884], [9.738, 8.56, 23.512], [2.873, 10.371, 19.42], [2.735, 2.059, 21.925], [1.123, 5.41, 15.46], [4.485, 0.645, 22.41], [4.483, 5.894, 22.404], [7.042, 2.215, 18.97], [6.238, 7.306, 21.921], [2.425, 6.474, 17.977], [7.981, 2.013, 23.882], [0.278, 2.012, 18.488], [1.332, 3.591, 18.842], [1.629, 4.835, 17.346], [7.986, 7.262, 23.877], [0.984, 5.899, 22.408], [5.999, 9.568, 19.938], [0.981, 4.459, 23.937], [8.858, 4.958, 15.121], [3.238, 9.22, 14.618], [1.497, 8.861, 19.642], [4.483, 4.454, 23.931], [2.759, 7.19, 19.853], [1.077, 7.899, 13.916], [9.741, 2.062, 21.927], [2.736, 8.558, 23.51], [4.578, 0.634, 20.246], [5.079, 6.166, 17.419], [9.46, 6.16, 12.634], [7.942, 0.11, 20.225], [7.983, 4.455, 23.933], [9.535, 8.048, 18.851], [9.737, 10.032, 22.124], [6.23, 0.393, 18.211], [1.388, 8.8, 16.356], [6.234, 4.779, 22.118], [10.181, 6.591, 14.593], [7.097, 2.807, 17.0], [4.486, 7.26, 23.877], [2.734, 7.309, 21.923], [9.746, 7.311, 21.924], [2.31, 2.336, 15.234], [7.984, 5.894, 22.406], [4.412, 6.02, 20.245], [2.732, 4.782, 22.122], [7.985, 0.644, 22.41], [4.487, 9.702, 23.935], [7.984, 9.704, 23.936], [0.987, 9.708, 23.94], [5.536, 4.287, 16.954], [2.326, 1.29, 17.807], [7.463, 2.654, 11.743], [1.034, 6.099, 20.31], [10.332, 2.675, 16.579], [10.124, 8.856, 17.049], [0.479, 1.885, 14.726], [6.953, 8.756, 12.474], [0.747, 10.48, 14.29], [0.132, 2.362, 11.519], [7.793, 3.127, 9.862], [7.398, 5.404, 17.576], [0.227, 10.03, 12.38], [3.473, 8.27, 12.397], [2.207, 4.193, 13.787], [0.187, 3.251, 13.295], [5.009, 0.098, 14.228], [10.124, 5.339, 17.813], [3.504, 7.68, 16.282], [8.572, 4.104, 13.079], [8.912, 2.811, 18.923], [9.932, 0.068, 18.09], [6.852, 0.421, 13.251], [6.985, 7.394, 16.228], [3.859, 2.684, 12.331]]}, "structure_after_r2SCAN": {"cell_angstrom": [10.5, 10.5, 29.0], "elements": "Si Si Si O O Si O Si O O O O O Si O Si O Si O O O Si O O Si O O O O O Si Si Si O Si Si O Si O O O O Si O Si O O O O O Si Si O O O Si Si O O O Si O O Si O O O O O O O O O O Hf O Hf Hf Hf O O Hf O O O O O O Hf Hf O Hf Hf O O Hf Hf O O Hf Hf Hf O O O Hf O Hf O Hf Hf O O O O O Hf O O Hf O O O O O O O O O O Hf O O O O O Hf O O Hf O O O Hf O O O O Mg Mg Ca O Mg Mg O Mg Ca Ca O Mg O Ca Ca O O O Ca O", "tags": "011111111000010101011101111100100011001111100111110000000001000010010111211122221121122112212122121221212111221211121122111121211211222121222221111111111111111111111111", "positions_angstrom": [[6.223, 4.49, 6.428], [5.278, 4.606, 9.003], [3.12, 2.179, 16.375], [3.713, 6.23, 13.959], [10.428, 7.261, 10.266], [2.584, 5.425, 9.561], [1.197, 4.855, 9.043], [9.286, 7.393, 11.399], [3.089, 4.777, 11.015], [4.187, 0.811, 5.778], [7.568, 8.087, 5.879], [6.368, 3.982, 7.956], [7.666, 4.291, 5.68], [1.617, 9.276, 14.718], [9.73, 7.758, 7.36], [4.463, 3.953, 11.508], [4.166, 2.169, 7.972], [7.738, 1.132, 11.976], [9.373, 4.705, 7.615], [6.211, 7.14, 13.852], [4.017, 0.049, 12.528], [3.354, 1.184, 11.636], [4.89, 8.663, 6.233], [3.952, 9.828, 17.608], [5.181, 10.532, 16.847], [5.26, 3.488, 10.175], [7.829, 7.269, 10.653], [7.25, 0.174, 10.684], [3.679, 10.112, 8.071], [10.27, 10.38, 7.088], [7.594, 0.317, 9.061], [9.988, 9.17, 8.102], [6.169, 7.696, 6.688], [6.127, 0.39, 8.253], [6.372, 7.364, 9.864], [5.265, 5.83, 13.782], [9.416, 6.224, 5.331], [9.2, 7.764, 5.826], [9.709, 3.58, 10.041], [3.805, 5.053, 8.524], [4.556, 1.376, 16.048], [1.761, 1.309, 11.526], [1.295, 8.133, 10.017], [8.571, 9.499, 8.779], [10.389, 3.931, 8.627], [5.395, 8.11, 10.876], [8.304, 1.679, 8.745], [6.046, 5.788, 9.724], [2.489, 7.028, 9.766], [9.37, 1.029, 12.08], [9.216, 4.729, 5.984], [3.746, 9.859, 6.451], [6.428, 7.874, 8.312], [5.076, 3.48, 5.823], [2.205, 9.547, 5.911], [0.645, 10.102, 5.755], [0.906, 2.618, 6.085], [0.977, 9.071, 8.722], [0.717, 1.18, 5.283], [5.381, 4.94, 12.381], [3.995, 2.358, 6.352], [5.842, 6.102, 6.39], [2.51, 2.918, 5.96], [4.596, 0.791, 8.734], [4.165, 1.029, 10.235], [0.59, 2.769, 7.705], [10.373, 3.712, 5.409], [1.648, 9.006, 11.289], [10.183, 8.895, 5.06], [5.796, 9.592, 15.713], [9.236, 8.767, 12.205], [5.774, 4.728, 14.883], [9.746, 5.08, 21.893], [7.974, 6.037, 20.067], [6.19, 6.211, 19.084], [3.538, 3.73, 16.843], [0.997, 0.945, 22.186], [6.246, 8.853, 23.283], [2.742, 3.606, 23.286], [6.246, 10.327, 21.894], [9.166, 7.885, 15.594], [9.757, 6.387, 19.307], [6.245, 2.354, 21.701], [0.922, 0.942, 19.966], [5.922, 3.938, 18.888], [4.494, 2.31, 23.658], [0.995, 2.315, 23.658], [4.11, 8.959, 19.917], [8.789, 4.187, 16.684], [9.745, 3.608, 23.286], [2.747, 10.33, 21.9], [9.958, 9.913, 19.668], [6.242, 3.605, 23.285], [6.54, 8.166, 18.693], [0.995, 7.563, 23.659], [9.748, 8.858, 23.287], [2.888, 10.596, 19.263], [2.746, 2.357, 21.7], [1.171, 5.505, 15.286], [4.495, 0.943, 22.185], [4.493, 6.191, 22.179], [7.063, 2.328, 18.805], [6.248, 7.603, 21.696], [2.473, 6.603, 17.793], [7.991, 2.31, 23.657], [0.283, 2.183, 18.309], [1.344, 3.75, 18.678], [1.673, 4.968, 17.17], [7.996, 7.56, 23.652], [0.994, 6.196, 22.183], [5.993, 9.733, 19.753], [0.991, 4.757, 23.712], [8.875, 5.056, 14.952], [3.233, 9.316, 14.535], [1.509, 9.077, 19.432], [4.494, 4.751, 23.707], [2.767, 7.416, 19.63], [1.097, 7.99, 13.799], [9.751, 2.359, 21.702], [2.746, 8.855, 23.285], [4.619, 0.877, 20.011], [5.104, 6.266, 17.232], [9.499, 6.229, 12.54], [7.942, 0.388, 20.009], [7.994, 4.752, 23.708], [9.554, 8.214, 18.669], [9.748, 10.33, 21.899], [6.251, 0.518, 18.001], [1.393, 8.849, 16.26], [6.244, 5.077, 21.893], [10.199, 6.679, 14.47], [7.103, 2.924, 16.828], [4.497, 7.558, 23.652], [2.744, 7.607, 21.699], [9.756, 7.609, 21.7], [2.331, 2.427, 15.025], [7.994, 6.192, 22.181], [4.425, 6.268, 20.034], [2.742, 5.079, 21.897], [7.995, 0.941, 22.186], [4.497, 10.0, 23.71], [7.994, 10.002, 23.711], [0.998, 10.005, 23.716], [5.545, 4.38, 16.802], [2.326, 1.432, 17.609], [7.449, 2.7, 11.655], [1.049, 6.345, 20.096], [10.359, 2.813, 16.4], [10.105, 9.025, 16.861], [0.479, 1.977, 14.582], [6.944, 8.843, 12.385], [0.737, 10.55, 14.225], [0.154, 2.391, 11.435], [7.761, 3.145, 9.761], [7.428, 5.537, 17.404], [0.243, 10.072, 12.314], [3.467, 8.279, 12.38], [2.203, 4.289, 13.617], [0.207, 3.344, 13.155], [5.039, 0.224, 14.133], [10.159, 5.478, 17.598], [3.555, 7.773, 16.126], [8.612, 4.182, 12.915], [8.92, 2.99, 18.722], [9.94, 0.233, 17.908], [6.879, 0.501, 13.209], [7.01, 7.514, 16.059], [3.882, 2.683, 12.308]]}, "run_times": ["melt and quench of 2 cells with the learned potential PET-MAD, 64 runs (168 atoms): 3,122 to 6,261 s each on 4 vCPUs (AMD EPYC, Intel Xeon).", "r²SCAN relaxation, 127 runs (168 atoms): 114 to 1,164 s each on 16 vCPUs (AMD EPYC, Intel Xeon).", "HSE06 single point, 4 runs (168 atoms): 612 to 856 s each on 16 vCPUs (AMD EPYC, Intel Xeon)."]}